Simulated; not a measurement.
{"formula": "CaPd4", "space_group": "Imma", "property": "optical response and colour of a metal", "method": {"name": "r²SCAN", "program": "dft", "known_error": "In our tests on 21 metals, its reflectance near 633 nm missed the measured one by 4 percentage points in the median, but by 19 to 28 in copper, TiN and AuAl₂, and in an earlier test by 38 in VN."}, "notes": ["The spectrum is that of independent particles, without local fields or spin–orbit coupling. The free electrons' damping isn't calculated, but taken as 0.1 eV. The transitions between bands are smeared by 0.1 eV, and their lifetimes, which would smooth peaks and dips, are left out.", "A reflectance is a flat surface's at normal incidence, and the colour is that of its mirror reflection in daylight. They and ε are means over polarisations. The film is free-standing and has that mean ε, and the sunlight is AM1.5G. The sphere is far smaller than the wavelength, and a value for a range is a mean over photon energy.", "The lowest plasmon is taken as the first energy at which ε₁ rises through zero with an ε₂ under 2, or under 5 if that zero is sharp. The strongest peak of energy loss can lie far higher. Over 8 eV ε₁ often grazes zero, so the plasmon can be many eV wide, and another zero could have counted. Its energy hasn't been tested against measurement."], "structure": {"cell": {"a": 4.404, "b": 5.614, "c": 13.722}, "sites": [["Ca", "4e", 0, 0.25, 0.3978], ["Pd", "4a", 0, 0, 0], ["Pd", "4e", 0, 0.25, 0.6145], ["Pd", "8h", 0, 0.012, 0.8041]], "relaxed_in": "r²SCAN", "starting_structure": "a calculated one from the Alexandria database"}, "values": {"unscreened_plasma_energy_of_free_electrons_eV": 4.05, "least_unscreened_plasma_energy_over_polarisations_eV": 3.42, "polarisation_of_plasmon_and_onset": "along b", "lowest_plasmon_eV": 8.78, "interband_onset_eV": null, "reflectance_percent": {"450 nm": 52, "550 nm": 56, "633 nm": 57, "650 nm": 57}, "permittivity_at_633_nm": {"ε1": -4.4, "ε2": 18}, "interband_ε2": {"0.5 eV": 70, "0.75 eV": 50, "1 eV": 34, "1.25 eV": 22, "1.5 eV": 21, "2 eV": 18, "3 eV": 10, "5 eV": 5.7}, "plasmonic_quality_−ε1/ε2_at_633_nm": 0.24, "colour_CIELAB": {"L*": 80, "a*": -1, "b*": 3, "C*": 3}, "sunlight_absorbed_by_an_opaque_piece_percent": 39, "daylight_through_a_10_nm_film_percent": 27, "width_of_hyperbolic_range_eV": 0.0, "absorption_of_a_small_sphere_in_water_um2_per_um3": {"400 to 700 nm": 20, "700 to 1350 nm": 6.0}, "mean_interband_ε2_from_800_to_2500_nm": 37}, "ground_state": {"method": "r²SCAN", "program": "dft", "energy_above_hull_meV_per_atom": 78, "magnetic_order": "none"}, "notes_on_the_results": {"notes": ["The free electrons' plasma energy is 4.05 eV (3.5 along a, 5.0 along b and 3.4 along c). The plasmon is given for light polarised along b, where the crystal conducts best. With the transitions between bands, the lowest plasmon lies at 8.78 eV, where that polarisation's ε₁ rises through zero and ε₂, with the free electrons' part, is 1.6.", "For light polarised along b, the ε₂ of the transitions between bands is already over 1 at 0.3 eV, the lowest energy that is looked at, so no onset is given. A clear window, in which it stays under 1 just above the plasmon, is looked for only where the plasmon lies under 5 eV.", "At 633 nm, depending on the polarisation, it reflects 58% along a, 53% along b and 61% along c, a contrast of 8 points.", "The absorption of a small sphere of it in water has no strong, clear peak between 0.5 and 5 eV, but rises to 86 μm² per μm³ by 5 eV. The sphere's plasmon needs ε₁ near −3.5 and a small ε₂."]}, "run_times": {"this_property": ["r²SCAN single point with independent-particle optics (10 atoms, 432 k-points, 185 bands, k·p interpolation between the k-points): 3.7 min on 4 vCPUs (Intel Xeon)."]}}